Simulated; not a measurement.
{"material": "amorphous SiO₂/largely crystalline HfO₂ with an oxide layer of 50% In and 50% Na", "family": "dipole layers between amorphous silica and largely crystalline hafnia", "design": {"dopant": "Na", "codopant": "In", "share": 50}, "added_cations_1e14_per_cm2": {"In": 3.63, "Na": 3.63}, "method": "Learned potentials made this structure. NEP89 quenched the two films, and PET-MAD relaxed them, and then, with every mass set to 25 u, melted the middle of the stack at 5000 K, held it at 3200 K for 4.5 ps, cooled it to 1400 K in 9 ps and then to 100 K, and relaxed it. r²SCAN at 500 eV (PAW, Γ point, dipole correction) then relaxed it for up to 12 steps, towards 0.12 eV/Å. Atoms tagged 0 stayed where the potentials put them, and those tagged 2 moved as one body. The undoped stacks' and crystalline oxides' values were calculated beforehand in the DFT code, with the same PAW files. A threshold shift is the vacuum step of a blank, which is the same stack with a layer of HfO₂, less this stack's.", "check_against_measurements": "This method missed its check: for six elements, differences between mean shifts were 0.32 V off, where 0.25 was allowed and predicting no change gives 0.44. That supports a large change's direction, and not its size. The other quantities are unchecked. No measured shift was compared for In. No measured shift was compared for Na.", "limits": "There is no silicon channel, gate metal or fixed charge, and the layer was put at the interface by hand. The potentials have no explicit long-range electrostatics. PET-MAD's energies favour large dipoles more than r²SCAN's do, so it probably exaggerates differences between layers. The slab's free faces can set its gap. The melt's height is fixed by an assumed volume for each oxide, which the added thickness mostly repeats.", "note": "This is one small glass. Its step scatters from glass to glass by 0.6 to 1.2 V, depending on the layer, so only the mean of many is a prediction. A state's shares are as the DFT code divides it among the atoms, and another division would give other shares.", "zero_of_the_shifts": "The blank only adds HfO₂ to HfO₂, which should shift nothing, yet its vacuum step lies 0.26 ± 0.05 V from that of the stack with no layer, for an unknown cause. So the zero of these shifts is unsure by about that much, and those from the blank were mostly more negative than the measured ones.", "threshold_shift_of_all_cells_V": {"mean": -0.918, "standard_error": 0.085, "cells": 128, "mean_from_the_stack_with_no_layer": -0.653}, "r2SCAN": {"vacuum_step_hafnia_less_silica_eV": 0.323, "slab_gap_eV": 2.769, "highest_filled_state_shares": {"O": 0.95, "Si": 0.0, "Hf": 0.05, "In": 0.0, "Na": 0.0}, "lowest_empty_state_shares": {"O": 0.56, "Si": 0.06, "Hf": 0.04, "In": 0.32, "Na": 0.02}, "threshold_shift_V": -1.661, "largest_force_left_eV_per_angstrom": 0.077, "dopants": {"In": {"effective_coordination_number": 5.1, "oxygen_bond_angstrom": 2.15, "share_of_its_oxygens_on_Si": 0.72, "share_of_its_oxygens_on_Hf": 0.39}, "Na": {"effective_coordination_number": 4.5, "oxygen_bond_angstrom": 2.4, "share_of_its_oxygens_on_Si": 0.75, "share_of_its_oxygens_on_Hf": 0.3}}, "Si_O_Si_bridges": 40, "oxygens_on_one_Si": 16, "O_O_bonds": 0}, "structure_from_the_learned_potentials": {"cell_angstrom": [10.5, 10.5, 29.0], "elements": "O Si O O O O Si O O O Si O O O Si O O Si O Si O Si O O O Si O Si Si O Si Si O O O O Si O O O O O Si O O O O O Si Si Si Si O O O O O O O O Si O O Si Si Si O O Si O Si O Hf O O O Hf Hf Hf O O O Hf Hf O O O Hf Hf O O Hf O O O O Hf O O Hf Hf Hf O O O O O O Hf O Hf O O O O O Hf O Hf Hf O Hf O Hf O O O O O O Hf O Hf O O O O O Hf Hf O O O O In In O O O O Na O Na O Na In O In O Na", "tags": "1010111101100101101110101000101111011100001000010010101001000001011011002222222111221221121211111221122211222111212121212121212122112212121112111111111111111111", "positions_angstrom": [[6.788, 10.338, 11.066], [9.276, 6.598, 8.968], [1.413, 10.119, 10.657], [2.996, 5.014, 5.251], [0.868, 2.142, 11.044], [8.766, 8.411, 12.357], [2.182, 5.329, 15.26], [6.578, 4.534, 12.3], [1.563, 6.036, 6.982], [1.044, 7.74, 13.11], [0.274, 0.625, 11.255], [9.256, 2.443, 7.535], [2.486, 1.594, 8.975], [7.524, 2.696, 13.87], [8.118, 1.306, 7.424], [1.086, 5.286, 14.019], [5.874, 6.131, 16.384], [5.619, 5.34, 8.522], [3.784, 0.273, 11.778], [3.009, 9.764, 10.643], [5.258, 8.132, 13.798], [3.418, 9.474, 7.505], [3.235, 1.581, 14.074], [8.483, 7.932, 8.449], [3.246, 8.27, 11.166], [4.455, 5.193, 5.954], [5.246, 6.572, 5.591], [1.819, 4.564, 6.318], [6.766, 2.952, 12.516], [4.248, 5.209, 7.612], [4.404, 1.101, 13.057], [1.723, 2.851, 9.82], [2.67, 3.822, 15.232], [2.827, 3.834, 10.327], [0.328, 7.123, 8.914], [4.238, 5.942, 12.239], [6.587, 0.065, 15.267], [4.584, 2.345, 16.278], [0.644, 3.569, 8.822], [4.739, 2.2, 7.668], [10.146, 8.079, 6.54], [4.772, 8.794, 6.929], [8.474, 6.886, 11.897], [6.522, 4.073, 8.003], [7.016, 1.912, 6.39], [3.622, 9.763, 9.108], [6.17, 6.789, 8.05], [7.538, 2.354, 11.211], [5.922, 2.996, 6.912], [5.887, 7.631, 6.676], [7.766, 0.935, 10.413], [8.675, 8.676, 7.024], [0.073, 0.443, 12.848], [8.685, 10.321, 7.073], [9.352, 0.519, 10.446], [0.257, 4.085, 6.215], [2.465, 3.141, 6.839], [1.412, 5.809, 16.578], [2.119, 8.528, 7.358], [7.323, 1.287, 8.839], [10.026, 3.853, 7.668], [3.101, 0.407, 6.772], [5.366, 3.873, 5.652], [5.681, 5.706, 11.68], [0.922, 7.451, 7.421], [0.11, 6.545, 13.749], [8.848, 6.281, 10.459], [9.201, 5.213, 8.069], [3.182, 2.345, 15.555], [5.457, 5.316, 10.094], [3.167, 1.871, 7.52], [7.318, 8.254, 6.186], [9.657, 2.431, 22.22], [8.302, 9.435, 23.68], [3.051, 5.93, 23.69], [8.302, 5.93, 23.682], [9.67, 5.93, 22.213], [7.0, 4.178, 23.319], [9.67, 9.432, 22.211], [9.489, 5.828, 20.094], [3.322, 6.44, 14.918], [7.856, 9.834, 14.485], [1.755, 7.68, 23.32], [7.007, 7.681, 23.311], [3.273, 9.054, 15.553], [8.243, 0.695, 21.73], [5.852, 2.433, 23.748], [2.364, 10.1, 16.845], [8.537, 7.622, 19.617], [2.994, 4.173, 21.739], [1.974, 1.585, 16.401], [1.747, 0.683, 23.327], [8.971, 3.747, 17.63], [4.339, 9.214, 20.106], [9.403, 7.58, 17.833], [7.328, 9.139, 18.906], [5.42, 9.644, 18.531], [0.6, 2.431, 23.749], [5.522, 4.178, 21.935], [0.079, 2.427, 17.476], [2.682, 4.271, 19.619], [4.418, 5.931, 22.217], [0.274, 4.178, 21.937], [5.862, 5.936, 23.74], [5.986, 9.415, 16.304], [9.062, 2.457, 20.052], [3.006, 7.683, 21.736], [5.521, 0.685, 21.935], [4.405, 2.432, 22.226], [9.57, 0.804, 17.988], [4.986, 2.358, 18.31], [4.322, 5.99, 20.04], [5.863, 9.429, 23.741], [7.13, 6.17, 19.265], [5.532, 7.682, 21.923], [3.952, 0.381, 17.895], [7.0, 0.684, 23.318], [6.386, 0.976, 19.006], [4.417, 9.432, 22.219], [0.532, 7.566, 16.894], [3.043, 2.434, 23.708], [3.053, 7.579, 19.598], [8.244, 4.172, 21.731], [8.287, 4.286, 19.5], [0.61, 5.934, 23.744], [1.803, 6.088, 19.456], [3.051, 9.434, 23.691], [4.081, 2.637, 20.032], [0.274, 0.685, 21.936], [2.992, 0.694, 21.74], [5.472, 5.64, 18.26], [4.512, 7.714, 17.955], [1.749, 4.178, 23.326], [8.294, 2.433, 23.699], [3.946, 4.29, 18.029], [0.284, 7.682, 21.927], [0.504, 9.466, 15.965], [8.257, 7.683, 21.726], [8.366, 0.558, 19.584], [4.861, 7.703, 15.748], [9.491, 9.434, 20.144], [0.61, 9.428, 23.742], [5.224, 2.35, 12.423], [5.546, 0.311, 13.968], [3.254, 7.57, 13.083], [6.74, 9.127, 12.7], [9.348, 5.951, 12.895], [1.851, 8.611, 18.149], [6.805, 6.944, 11.85], [9.984, 7.287, 15.053], [0.671, 2.747, 13.52], [1.29, 3.174, 18.819], [4.727, 2.567, 10.132], [10.164, 2.659, 15.538], [8.594, 9.511, 16.856], [10.062, 9.343, 13.997], [6.455, 3.792, 18.598], [8.165, 2.912, 15.766], [7.085, 1.228, 16.233], [2.799, 6.03, 10.288]]}, "structure_after_r2SCAN": {"cell_angstrom": [10.5, 10.5, 29.0], "elements": "O Si O O O O Si O O O Si O O O Si O O Si O Si O Si O O O Si O Si Si O Si Si O O O O Si O O O O O Si O O O O O Si Si Si Si O O O O O O O O Si O O Si Si Si O O Si O Si O Hf O O O Hf Hf Hf O O O Hf Hf O O O Hf Hf O O Hf O O O O Hf O O Hf Hf Hf O O O O O O Hf O Hf O O O O O Hf O Hf Hf O Hf O Hf O O O O O O Hf O Hf O O O O O Hf Hf O O O O In In O O O O Na O Na O Na In O In O Na", "tags": "1010111101100101101110101000101111011100001000010010101001000001011011002222222111221221121211111221122211222111212121212121212122112212121112111111111111111111", "positions_angstrom": [[6.755, 10.184, 10.974], [9.276, 6.598, 8.968], [1.355, 10.022, 10.536], [2.996, 5.014, 5.251], [0.773, 2.023, 10.987], [8.684, 8.241, 12.304], [2.074, 5.033, 15.094], [6.404, 4.375, 12.223], [1.563, 6.036, 6.982], [0.903, 7.54, 13.028], [0.214, 0.489, 11.181], [9.256, 2.443, 7.535], [2.486, 1.594, 8.975], [7.369, 2.602, 13.863], [8.118, 1.306, 7.424], [1.01, 5.059, 13.823], [5.835, 5.802, 16.22], [5.619, 5.34, 8.522], [3.741, 0.125, 11.683], [2.942, 9.643, 10.601], [5.246, 7.89, 13.708], [3.418, 9.474, 7.505], [3.087, 1.27, 13.949], [8.483, 7.932, 8.449], [3.121, 8.154, 11.147], [4.455, 5.193, 5.954], [5.246, 6.572, 5.591], [1.819, 4.564, 6.318], [6.647, 2.814, 12.498], [4.248, 5.209, 7.612], [4.325, 0.905, 12.986], [1.669, 2.796, 9.842], [2.475, 3.499, 15.016], [2.747, 3.764, 10.419], [0.328, 7.123, 8.914], [4.102, 5.87, 12.219], [6.465, -0.185, 15.194], [4.415, 2.075, 16.104], [0.644, 3.569, 8.822], [4.739, 2.2, 7.668], [10.146, 8.079, 6.54], [4.772, 8.794, 6.929], [8.371, 6.723, 11.856], [6.522, 4.073, 8.003], [7.016, 1.912, 6.39], [3.622, 9.763, 9.108], [6.17, 6.789, 8.05], [7.485, 2.202, 11.242], [5.922, 2.996, 6.912], [5.887, 7.631, 6.676], [7.721, 0.824, 10.39], [8.675, 8.676, 7.024], [0.014, 0.251, 12.759], [8.685, 10.321, 7.073], [9.298, 0.392, 10.368], [0.257, 4.085, 6.215], [2.465, 3.141, 6.839], [1.263, 5.454, 16.403], [2.119, 8.528, 7.358], [7.323, 1.287, 8.839], [10.026, 3.853, 7.668], [3.101, 0.407, 6.772], [5.366, 3.873, 5.652], [5.54, 5.601, 11.672], [0.922, 7.451, 7.421], [0.004, 6.308, 13.648], [8.78, 6.2, 10.401], [9.201, 5.213, 8.069], [3.003, 2.05, 15.41], [5.347, 5.279, 10.066], [3.167, 1.871, 7.52], [7.318, 8.254, 6.186], [9.408, 2.112, 22.034], [8.053, 9.116, 23.495], [2.802, 5.612, 23.504], [8.053, 5.611, 23.496], [9.421, 5.611, 22.027], [6.751, 3.859, 23.134], [9.42, 9.113, 22.026], [9.275, 5.512, 19.916], [3.258, 6.112, 14.844], [7.756, 9.629, 14.413], [1.506, 7.361, 23.134], [6.758, 7.362, 23.126], [3.124, 8.718, 15.154], [7.994, 0.376, 21.544], [5.603, 2.114, 23.562], [2.25, 9.746, 16.536], [8.316, 7.303, 19.449], [2.744, 3.854, 21.553], [1.806, 1.259, 16.234], [1.498, 0.364, 23.142], [8.862, 3.487, 17.525], [4.127, 8.901, 19.91], [9.257, 7.251, 17.704], [7.142, 8.81, 18.682], [5.242, 9.335, 18.365], [0.35, 2.112, 23.564], [5.273, 3.859, 21.75], [-0.083, 2.086, 17.322], [2.496, 3.987, 19.424], [4.168, 5.612, 22.032], [0.025, 3.859, 21.751], [5.613, 5.617, 23.554], [5.835, 9.131, 16.165], [8.85, 2.133, 19.882], [2.757, 7.364, 21.55], [5.272, 0.366, 21.75], [4.156, 2.113, 22.041], [9.371, 0.492, 17.822], [4.807, 2.039, 18.134], [4.099, 5.678, 19.843], [5.614, 9.11, 23.556], [6.902, 5.838, 19.135], [5.283, 7.364, 21.738], [3.801, 0.037, 17.622], [6.751, 0.365, 23.133], [6.163, 0.648, 18.878], [4.168, 9.114, 22.034], [0.395, 7.195, 16.795], [2.794, 2.115, 23.522], [2.866, 7.273, 19.41], [7.995, 3.853, 21.545], [8.077, 3.976, 19.359], [0.361, 5.615, 23.558], [1.592, 5.812, 19.166], [2.802, 9.115, 23.506], [3.876, 2.336, 19.83], [0.024, 0.366, 21.751], [2.743, 0.376, 21.555], [5.292, 5.312, 18.075], [4.353, 7.379, 17.736], [1.5, 3.859, 23.14], [8.045, 2.114, 23.513], [3.759, 3.985, 17.832], [0.035, 7.363, 21.741], [0.365, 9.154, 15.823], [8.008, 7.364, 21.54], [8.153, 0.238, 19.41], [4.814, 7.351, 15.606], [9.264, 9.113, 19.962], [0.36, 9.109, 23.557], [5.124, 2.179, 12.389], [5.459, 0.089, 13.865], [3.123, 7.526, 13.126], [6.651, 8.968, 12.611], [9.227, 5.736, 12.803], [1.766, 8.316, 17.893], [6.717, 6.784, 11.793], [9.868, 6.97, 14.976], [0.498, 2.571, 13.454], [1.141, 2.86, 18.636], [4.615, 2.525, 10.156], [9.963, 2.36, 15.419], [8.515, 9.194, 16.709], [9.961, 9.13, 13.889], [6.289, 3.463, 18.35], [7.971, 2.709, 15.759], [6.9, 0.99, 16.165], [2.67, 5.948, 10.368]]}, "run_times": ["melt and quench of 2 cells with the learned potential PET-MAD, 64 runs (160 atoms): 1,886 to 6,805 s each on 4 vCPUs (AMD EPYC, Intel Xeon).", "r²SCAN relaxation, 128 runs (160 atoms): 115 to 591 s each on 16 vCPUs (AMD EPYC, Intel Xeon).", "HSE06 single point, 4 runs (160 atoms): 429 to 851 s each on 16 vCPUs (AMD EPYC, Intel Xeon)."]}